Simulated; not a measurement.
{"formula": "Sr4MgSi2N6", "space_group": "Fddd", "property": "refractive index and optical absorption", "method": {"name": "r²SCAN by independent particles, moved to HSE06's gap, without excitons, local fields, phonons or spin–orbit coupling", "program": "dft", "known_error": "In our tests on 54 crystals with direct gaps over 1.2 eV, it missed the refractive index measured below the gap by 3% on average, while Abbe numbers were about a quarter too high, and absorption near the edge was often only half the measured."}, "notes": ["The onsets share the error of HSE06's gap. In our tests on 150 semiconductors to which it gave 1 to 4 eV, HSE06 missed the measured gap by 0.3 eV on average, and was up to about 1 eV too narrow in ionic ones.", "The remaining notes are on the crystal's structure and ground state.", "The gap in r²SCAN is typically 20 to 30% too narrow, by our tests."], "values": {"refractive_index_at_long_wavelengths": 2.14, "electronic_permittivity": 4.58, "refractive_index_at_589_nm": 2.22, "refractive_index_at_589_nm_by_polarisation": {"along a": 2.21, "along b": 2.22, "along c": 2.24}, "birefringence_at_long_wavelengths": 0.014, "birefringence_at_589_nm": 0.022, "abbe_number": 18, "onset_of_direct_absorption_at_1_per_μm_eV": 3.63, "onset_above_band_gap_eV": 0.56, "onset_of_direct_absorption_at_10_per_μm_eV": 4.08, "direct_absorption_at_589_nm_per_μm": 0, "efficiency_of_an_ideal_solar_cell_0.5_μm_thick_by_direct_absorption_percent": 0.7}, "structure": {"origin_choice": 2, "cell": {"a": 7.737, "b": 10.449, "c": 19.828}, "sites": [["Sr", "16g", 0.125, 0.125, 0.2912], ["Sr", "16g", 0.125, 0.125, 0.4741], ["Mg", "8a", 0.125, 0.125, 0.125], ["Si", "16e", 0.4675, 0.125, 0.125], ["N", "16f", 0.125, 0.4979, 0.125], ["N", "32h", 0.0871, 0.3707, 0.4456]], "relaxed_in": "r²SCAN", "starting_structure": "a guess, made by putting other elements into another crystal's structure, and relaxing or resizing it with learned potentials"}, "ground_state": {"method": "r²SCAN", "program": "dft", "energy_above_hull_meV_per_atom": 0, "magnetic_order": "none"}, "notes_on_the_results": {"notes": ["Every transition is moved up by 0.61 eV, which makes the least direct gap 3.30 eV, as in HSE06. The band gap in HSE06 is 3.07 eV, and without phonons nothing is absorbed between the two.", "The transition across r²SCAN's least direct gap, at Γ, is weak: its Kane energy 2|p|²/m is 0.05 eV, as a mean over polarisations (0.14 along a, 0.00 along b and 0.00 along c). The first transition at that point whose mean Kane energy is 1 eV or more lies 0.69 eV higher.", "Direct absorption that is under 1 per μm, but can still matter in a thick piece, begins at the least direct gap of 3.30 eV.", "Some polarisation reaches 1 per μm at 3.60 eV, and at 3.86 eV all of them do, a spread of 0.25 eV. By axis, it is first reached at 3.86 eV along a, 3.85 eV along b and 3.60 eV along c.", "Up to 10 eV, the mean ε₂, smoothed, has peaks of 5.4 at 5.3 eV, 4.7 at 6.1 eV and 4.7 at 8.3 eV.", "Sunlight (AM1.5G) offers 1.5 mA/cm² above the band gap of 3.07 eV, of which a film 500 nm thick on a mirror, with no reflection at its front, absorbs 0.3 by direct transitions. With only the radiative loss of a perfect absorber with that gap, a film's efficiency would be 0.7%."]}, "run_times": {"this_property": ["HSE06 single point with band energies (26 atoms, 32 k-points, bands at 4 k-points): 45 s on 16 vCPUs (AMD EPYC).", "r²SCAN single point with independent-particle optics, 2 runs (26 atoms, 48 k-points): 31 s (1 k-point for the optics, 83 empty bands) and 10 min (123 empty bands) on 4 vCPUs (AMD EPYC).", "Together these used 56 vCPU-minutes."]}}